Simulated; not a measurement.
{"formula": "Sc2HfPt2", "space_group": "P4/mbm", "property": "optical response and colour of a metal", "method": {"name": "r²SCAN", "program": "dft", "known_error": "In our tests on 21 metals, its reflectance near 633 nm missed the measured one by 4 percentage points in the median, but by 19 to 28 in copper, TiN and AuAl₂, and in an earlier test by 38 in VN."}, "notes": ["The spectrum is that of independent particles, without local fields or spin–orbit coupling. The free electrons' damping isn't calculated, but taken as 0.1 eV. The transitions between bands are smeared by 0.1 eV, and their lifetimes, which would smooth peaks and dips, are left out.", "A reflectance is a flat surface's at normal incidence, and the colour is that of its mirror reflection in daylight. They and ε are means over polarisations. The film is free-standing and has that mean ε, and the sunlight is AM1.5G. The sphere is far smaller than the wavelength, and a value for a range is a mean over photon energy.", "The lowest plasmon is taken as the first energy at which ε₁ rises through zero with an ε₂ under 2, or under 5 if that zero is sharp. The strongest peak of energy loss can lie far higher. Over 8 eV ε₁ often grazes zero, so the plasmon can be many eV wide, and another zero could have counted. Its energy hasn't been tested against measurement."], "values": {"unscreened_plasma_energy_of_free_electrons_eV": 3.0, "least_unscreened_plasma_energy_over_polarisations_eV": 2.83, "polarisation_of_plasmon_and_onset": "along c", "lowest_plasmon_eV": 11.8, "interband_onset_eV": null, "reflectance_percent": {"450 nm": 44, "550 nm": 57, "633 nm": 60, "650 nm": 62}, "permittivity_at_633_nm": {"ε1": -6.5, "ε2": 18}, "interband_ε2": {"0.5 eV": 70, "0.75 eV": 47, "1 eV": 53, "1.25 eV": 35, "1.5 eV": 31, "2 eV": 17, "3 eV": 10, "5 eV": 8.3}, "plasmonic_quality_−ε1/ε2_at_633_nm": 0.36, "colour_CIELAB": {"L*": 80, "a*": -3, "b*": 10, "C*": 11}, "sunlight_absorbed_by_an_opaque_piece_percent": 40, "daylight_through_a_10_nm_film_percent": 26, "width_of_hyperbolic_range_eV": 0.0, "absorption_of_a_small_sphere_in_water_um2_per_um3": {"400 to 700 nm": 19, "700 to 1350 nm": 4.3}, "mean_interband_ε2_from_800_to_2500_nm": 44}, "structure": {"cell": {"a": 7.208, "c": 3.761}, "sites": [["Sc", "4g", 0.1632, 0.6632, 0], ["Hf", "2b", 0, 0, 0.5], ["Pt", "4h", 0.361, 0.861, 0.5]], "relaxed_in": "r²SCAN", "starting_structure": "a calculated one from the Alexandria database"}, "ground_state": {"method": "r²SCAN", "program": "dft", "energy_above_hull_meV_per_atom": 117, "magnetic_order": "none"}, "notes_on_the_results": {"notes": ["The free electrons' plasma energy is 3.00 eV (2.8 across c and 3.3 along c). The plasmon is given for light polarised along c, where the crystal conducts best. That polarisation's ε₁ first rises through zero at 0.64 eV, but with an ε₂ of 46 that is too damped to count as a plasmon. The lowest zero that is sharp, or has little loss, is the plasmon at 11.80 eV.", "Up to 8 eV, the mean ε₂ of the transitions between bands has local peaks of 14 at 3.8 eV and 6.3 at 7.0 eV. For light polarised along c, the ε₂ of the transitions between bands is already over 1 at 0.3 eV, the lowest energy that is looked at, so no onset is given. A clear window, in which it stays under 1 just above the plasmon, is looked for only where the plasmon lies under 5 eV.", "At 633 nm, depending on the polarisation, it reflects 59% across c and 63% along c, a contrast of 4 points.", "Between 0.5 and 5 eV, a small sphere of it in water absorbs with its most prominent peak at 3.08 eV, where its cross-section for each volume is 28 μm² per μm³ and ε is −0.30 + 8.3i for the polarisation that absorbs most. By 5 eV that cross-section has risen further, to 63. The sphere's plasmon needs ε₁ near −3.5 and a small ε₂.", "From 2.78 eV to 3.10 eV, ε₁ is negative for one polarisation and positive for another, and that is the widest of several such stretches. But to count as hyperbolic it has to be larger in size than ε₂ in both, and no such range is 0.05 eV wide. Within that stretch it comes nearest at 2.96 eV, where ε is 1.3 + 11i across c and −1.1 + 9.5i along c."]}, "run_times": {"this_property": ["r²SCAN single point with independent-particle optics (10 atoms, 300 k-points, 150-point k-mesh for the optics, 193 bands, k·p interpolation between the k-points): 1.9 min on 4 vCPUs (Intel Xeon)."]}}